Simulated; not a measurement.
{"formula": "GeTe", "space_group": "R3m", "property": "point defect", "of": {"defect": "Al on Ge's site"}, "method": {"name": "HSE06 supercell at one k-point, with the atoms relaxed from where r²SCAN+rVV10 left them after a search in PBEsol, and corrected for its size, with r²SCAN+rVV10's changes of energy in a larger supercell of 100 atoms", "program": "VASP 6.6.1, with our DFT code for the band gap and the permittivities, our DFT code for the step to the valence-band top and the gap's change on relaxing, and pydefect 0.10.1 for the correction", "known_error": "Twenty donors' levels were 0.13 eV from measured ones on average, but the eight deeper than 0.1 eV were 0.3 off and the worst 1.2; those tests had no larger supercell and no relaxation in the hybrid. Any check of this hybrid's levels against measurement, here or in the notes, used r²SCAN's step from the supercell's highest filled level to the valence-band top. None was repeated with the hybrid's own step, which is used here. That step is calculated in our DFT code, and is taken to be the same in VASP."}, "notes": ["Charges from +1 to −1 were calculated, in a supercell of 50 atoms whose images lie 10.8 Å apart. There, at one mean-value k-point, away from Γ, VASP relaxed 16 defect structures with PBEsol, and then, with r²SCAN+rVV10, the best at each charge that the defect held. A relaxation stops, often at its first step in the second functional, once it is predicted to gain under 4 meV more in the first or 8 meV in the second, and that gain is counted. One that runs out of steps may have up to 50 meV left. The size correction (after Kumagai and Oba) uses a static permittivity of 39 to 104 by axis.", "Only the nearest neighbours are listed, so longer bonds may be left out.", "The remaining notes are on the crystal's structure and ground state.", "A real form can lie above another if it is made at high pressure or temperature. DFT can also misrank two forms, as r²SCAN puts rutile above anatase, and hcp Co above bcc.", "Without spin–orbit coupling, a narrow gap in r²SCAN+rVV10 of a compound of Sb, Te, Hg or Tl can be too wide as well as too narrow."], "caution": "Some of these results are doubtful; see the notes after them.", "structure": {"cell": {"a": 4.172, "c": 10.81}, "sites": [["Ge", "3a", 0, 0, 0], ["Te", "3a", 0, 0, 0.4677]], "relaxed_in": "r²SCAN+rVV10", "starting_structure": "a calculated one from the Materials Project"}, "values": {"host_band_gap_eV": 0.73, "stable_charges": [1, 0, -1], "transition_levels": [{"charges": "+1/0", "above_valence_band_eV": 0.26, "below_conduction_band_eV": 0.47}, {"charges": "0/-1", "above_valence_band_eV": 0.37, "below_conduction_band_eV": 0.35}], "capture_of_a_carrier": {"charge_before": -1, "captures": "hole", "zero_phonon_line_eV": 0.37, "relaxation_energy_eV": 0.09, "mean_phonon_energy_meV": null, "huang_rhys_factor": null, "classical_barrier_to_nonradiative_capture_eV": null, "emission_peak_if_radiative_eV": 0.28, "emission_width_at_300_K_eV": 0.16}}, "ground_state": {"method": "r²SCAN+rVV10", "program": "our DFT code", "energy_above_hull_meV_per_atom": 24, "magnetic_order": "none"}, "notes_on_the_results": {"notes": ["VASP then relaxed the perfect cell and three of the defect's structures in HSE06, on the same lattice but without dispersion forces. The perfect cell's atoms moved by up to 0.01 Å, which gained 0.02 eV, and the defect's structures were given the same moves beforehand. The valence-band top is the perfect cell's highest level, moved by HSE06's own step from its k-point to the true top, and the gap of 0.7 eV is HSE06's by our DFT code. These values leave out spin–orbit coupling, which narrows the ground state's gap by 0.08 eV. The step from the perfect cell's highest filled level to the valence-band top is 0.48 eV, by two HSE06 runs in our DFT code: the relaxed perfect supercell at its one k-point, and the crystal's own cell on a k-mesh, with its atoms given that part of the supercell's moves which keeps the crystal's symmetry. Having only one k-point shifts that level, usually downwards through the exact exchange, and counting the step from it cancels that error.", "With r²SCAN+rVV10, VASP also relaxed the states that are stable or nearly so in a larger supercell, of 100 atoms whose images lie 14.0 Å apart, and corrected them likewise. That changed their energies by −0.02 eV at +1, −0.03 eV at 0 and +0.03 eV at −1. HSE06 wasn't run in that cell, and its energies at those charges are given the same changes.", "As the Fermi level rises through the gap, the defect's charge goes from +1 to 0, then −1. (+1/0) lies 0.26 eV above the valence-band top and 0.47 eV below the conduction-band bottom. (0/−1) lies 0.37 eV above the valence-band top and 0.35 eV below the conduction-band bottom.", "Counting from the valence-band top, the study from r²SCAN+rVV10's energies, in the same gap, has (+1/0) at 0.18 eV; (0/−1) at 0.38 eV.", "At a charge of −1, it has 6 Te at 2.85 to 3.12 Å, where Ge had 6 Te at 2.80 to 3.24 Å. At a charge of 0, with one unpaired electron, it has 6 Te at 2.78 to 3.11 Å, where Ge had 6 Te at 2.80 to 3.24 Å. At a charge of +1, it has 6 Te at 2.74 to 3.23 Å, where Ge had 6 Te at 2.80 to 3.24 Å.", "The defect's own relaxation in HSE06 gained 0.04 eV at +1, 0.00 eV at 0 and 0.00 eV at −1.", "At a charge of −1 the defect can capture a hole from the valence-band top, which frees 0.37 eV. The atoms then move, by 1.9 amu^½ Å in mass-weighted distance, and give 0.09 eV to phonons, so the emission peaks at 0.28 eV. They relax too little within the cell for the phonons' energy to be told from noise, but by a classical estimate the band is 0.16 eV wide at half its height at 300 K. As it came, that energy is 17 meV, for a Huang–Rhys factor of 5.5, which is only for information. The two states' parabolas cross 0.21 eV up, which is the classical barrier to capture without light. Any error in HSE06's gap passes into these energies. With so little relaxation the barrier can't be told from noise either. In our one test, HSE06 put the emission of C in GaN 0.6 eV too low.", "The charge 0 is stable by only 0.05 eV, which is within this method's error, so it may not be stable at all.", "The remaining notes are on the crystal's structure and ground state.", "The crystal lies 24 meV per atom above another structure of this formula, one from Alexandria in space group R-3m, whose strongest bonds, judged by their lengths, form layers."]}, "run_times": {"this_property": ["Our DFT code, r²SCAN single point, 2 runs (2 atoms): 4 s (9×9×9 k-mesh) and 7 s (196 k-points) on 4 vCPUs (Intel Xeon).", "Our DFT code, r²SCAN single point with band energies, 4 runs (2 atoms): from 4 s (432 k-points, bands at 45 k-points) to 12 s (432 k-points, bands at 249 k-points) on 4 vCPUs, summing to 24 s.", "Our DFT code, HSE06 single point with band energies (2 atoms, 7×7×7 k-mesh, bands at 8 k-points): 24 s on 16 vCPUs (AMD EPYC).", "Our DFT code, r²SCAN DFPT Γ-point phonons, permittivity and Born charges with their ground state (2 atoms, 9×9×9 k-mesh, 18×18×18 k-mesh for the density and further k-points of its own for the field's response): 2.0 min on 4 vCPUs (AMD EPYC).", "pydefect, finite-size charge corrections, 20 runs: 2 to 3 s each on 4 vCPUs, summing to 41 s.", "Our DFT code, HSE06 single point of the perfect supercell for the step to the valence-band top (50 atoms, 1 k-point): 50 s on 16 vCPUs (Intel Xeon).", "Our DFT code, HSE06 single point with band edges, on the relaxed atoms, for the step to the valence-band top (2 atoms, 448 k-points): 31 s on 16 vCPUs (Intel Xeon).", "Our DFT code, HSE06 single point with band edges for the step to the valence-band top (2 atoms, 448 k-points): 7 s on 16 vCPUs (Intel Xeon).", "Its runs, timed or not, include those on the perfect crystal, and the semilocal search for the defect's structures."]}}